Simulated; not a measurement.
{"property": "migration barrier of a dopant or an impurity", "host": "Ga2O3", "host_structure": "β-phase", "guest": "N", "defect": "interstitial N", "charge": 1, "unpaired_electrons": 2, "choice_of_charge": "A rough first look in r²SCAN tried the charges +3, +1, −1 and −3. This one was taken as the lowest of those over part of the gap. It needn't be the stable one at a given Fermi level.", "definition": "The highest point of the lowest path that was found on which the guest can travel without end in at least one direction, counted from the defect's lowest form (a form is a relaxed local minimum), at a fixed charge and spin. As for diffusion in equilibrium, the path needn't pass through that form, though a guest that starts there has to get out of it first. The guest may take a host atom's site while that atom stays beside it (within 3.3 Å for the lowest form, unless the path has a lower one, and about 4.5 Å on the way, or 0.3 Å more in the larger cell). It leaves out the energy to form the defect, and any trapping at others.", "method": "Plane-wave PAW DFT in our DFT code, on the host's r²SCAN lattice, with the supercell fixed and all atoms free. Forms were relaxed from many starts and joined by climbing-image elastic bands, in r²SCAN at 420 eV, in 90 sites with one mean-value k-point. The search then went on from its low forms and hops in 240 sites with one mean-value k-point. In all it took 297 relaxations and 262 bands in r²SCAN. r²SCAN's barrier is from single points on the deciding structures, at 520 eV with 2×2×2 k-points. HSE06's adds to each of those the change from r²SCAN to HSE06 in the 90-site cell, where both relaxed the forms and the bands. HSE06 had no search of its own. The number of unpaired electrons was held, and a path on which it changes could be lower. A charged cell has a uniform background, and no correction, which would nearly cancel in a barrier. There is no zero-point, thermal, spin–orbit or added dispersion term.", "known_errors": "Against measured barriers of interstitials, r²SCAN missed 13 in covalent semiconductors, mostly silicon, by 0.11 eV on average (at worst 0.75 too low); 5 of H, Li and He in TiO₂, SnO₂ and In₂O₃ by 0.42 eV on average (at worst 1.15 too low); and 10 loosely measured ones, most in nitrides, by 0.43 eV on average (at worst 1.15 too low). HSE06 did about as well. None was of a halogen or in HfO₂, ZrO₂ or Al₂O₃, and a measured barrier can include trapping or be along a harder direction. The search can miss a lower form or path. A second one, with other random starts and twice the effort, moved 3 of 97 barriers by over 0.1 eV. VASP, on the same structures, came within 0.02 eV of 18 r²SCAN barriers of closed-shell defects in hosts with a gap, on average, and 0.11 at worst.", "doubts": ["Some of these results are doubtful; see the notes after them."], "migration_barrier_eV": {"r2SCAN": 1.8, "HSE06": 2.11}, "r2SCAN_barrier_is_for_travel": "along [0 1 0]", "directions": {"about": "These are r²SCAN's as relaxed, and those by extent count from form A. Directions and planes are in the conventional cell, and stand for their equivalents, which together may span more dimensions than one path does. All but the lowest had a lighter search, and so are upper bounds.", "r2SCAN_barriers_by_extent_of_travel_eV": {"along [0 1 0]": 1.8, "within the (2 0 -1) plane": 2.76, "in all three dimensions": 2.85}}, "path": {"about": "Structures and energies here are r²SCAN's as relaxed, before the final single points, and energies count from form A. A letter stands for all of a form's copies by symmetry, and a hop may be taken either way. Up to five of the lowest forms are listed, with those on the path. Other atoms than those named may lie well off their sites.", "forms": {"A": {"r2SCAN_energy_eV": 0.0, "is": "N 0.6 Å from a site of O, with a displaced O atom 1.2 Å from it. Nearest to the guest are 1 O at 1.24 Å and 1 Ga at 2.02 Å."}, "B": {"r2SCAN_energy_eV": 0.0, "is": "N on a site of O, with a displaced O atom 1.2 Å from it. Nearest to the guest are 1 O at 1.22 Å and 2 Ga at 2.04 Å."}, "C": {"r2SCAN_energy_eV": 0.03, "is": "N on a site of O, with a displaced O atom 1.2 Å from it. Nearest to the guest are 1 O at 1.23 Å and 1 Ga at 2.05 Å."}, "D": {"r2SCAN_energy_eV": 0.09, "is": "N 0.9 Å from a site of O. Nearest to the guest are 1 O at 1.25 Å and 1 Ga at 1.98 Å."}, "E": {"r2SCAN_energy_eV": 0.1, "is": "N 0.8 Å from a site of O. Nearest to the guest are 1 O at 1.26 Å and 1 Ga at 2.03 Å."}}, "hops": [{"hop": 1, "between": ["A", "C"], "largest_moves": "O by 0.8 Å and N by 0.5 Å", "r2SCAN_energies_along_it_eV": [0.0, 0.07, 0.15, 0.09, 0.03]}, {"hop": 2, "between": ["A", "E"], "largest_moves": "O by 0.8 Å and N by 0.6 Å", "r2SCAN_energies_along_it_eV": [0.0, 0.11, 0.24, 0.16, 0.1]}, {"hop": 3, "between": ["D", "E"], "largest_moves": "N by 1.7 Å", "r2SCAN_energies_along_it_eV": [0.09, 0.46, 1.8, 0.66, 0.33, 0.31, 0.1], "is_the_highest": true}], "a_sequence_of_hops_that_repeats": [1, 1, 2, 3, 3, 2], "at_the_highest_saddle": "Nearest to the guest are 2 O at 1.68 to 1.75 Å."}, "other_spins_with_energies_over_this_lowest_form": [{"unpaired_electrons": 0, "is_a_closed_shell": true, "lowest_form_eV": {"r2SCAN": 0.21, "HSE06": 0.17}, "top_of_its_path_eV": {"r2SCAN": 1.16, "HSE06": 1.17}}], "r2SCAN_as_relaxed_by_sites_in_the_supercell_eV": {"90": 1.77, "240": 1.8, "90, for the larger cell's form and saddle": 1.75}, "structures": {"about": "The cells are the host's r²SCAN ones. The atoms are those within 4.5 Å of the guest, in Å from it, as r²SCAN relaxed them. The saddle needn't lie beside the lowest form.", "space_group": "C2/m (12)", "conventional_cell_ang": [[12.255, 0.0, 0.0], [0.0, 3.039, 0.0], [-1.386, 0.0, 5.64]], "supercell_ang": [[13.641, 0.0, -5.64], [-2.772, 9.117, 11.281], [-2.772, -9.117, 11.281]], "lowest_form": ["N 0.00 0.00 0.00", "O 0.63 -1.00 0.35", "Ga -0.65 -0.37 -1.88", "Ga -0.38 1.24 1.66", "O -1.52 1.20 -1.79", "O 0.00 2.67 0.40", "O -2.23 1.10 1.19", "Ga -0.36 -2.16 1.74", "O 2.46 1.04 -0.86", "O 1.53 1.06 2.20", "O -0.49 -0.47 2.86", "O -1.45 -1.97 -1.67", "O 0.92 -0.46 -2.78", "Ga -0.43 2.64 -1.38", "O -2.17 -1.96 1.17", "Ga 2.92 1.07 0.92", "O 2.54 -2.00 -0.87", "Ga -3.21 -0.45 0.92", "O 1.60 -2.05 2.31", "Ga 2.83 -0.47 -2.02", "O 0.02 -3.55 0.43", "Ga 2.92 -2.00 0.94", "Ga -0.41 -3.47 -1.36", "O -3.67 -0.44 -0.86", "O 0.90 2.57 -2.69", "Ga 1.42 -0.47 3.63", "O -0.50 2.63 2.99", "O 3.88 -0.46 1.23", "Ga -3.42 1.11 -2.02", "Ga -3.25 2.62 0.91", "Ga 2.79 2.58 -2.01", "Ga -3.37 -1.98 -2.01", "Ga 1.10 1.06 -4.16", "Ga -0.33 4.18 1.54", "O 0.90 -3.47 -2.68"], "highest_saddle": ["N 0.00 0.00 0.00", "O 1.10 -0.97 -0.83", "O -1.63 0.54 0.33", "Ga 1.52 -0.97 1.12", "O 1.02 2.09 -0.90", "O 0.08 -1.02 2.31", "Ga -2.01 0.55 -1.53", "Ga 1.39 0.61 -2.13", "Ga 1.43 2.04 0.90", "Ga -1.88 -1.04 1.64", "O -0.56 0.54 -2.69", "O 2.48 0.57 1.25", "O -1.45 -2.47 0.41", "O 0.07 2.03 2.20", "Ga -1.83 2.11 1.60", "Ga -1.92 -2.50 -1.37", "O -2.93 -1.00 -1.70", "Ga 1.33 -2.55 -2.08", "O -1.98 0.53 2.93", "O -0.57 -2.47 -2.67", "O 3.25 0.56 -1.68", "Ga -0.08 0.53 3.66", "O 2.44 -2.52 1.23", "O 1.49 -0.96 -3.41", "O -1.45 3.57 0.39", "O -2.93 2.10 -1.70", "O -3.74 -0.99 1.22", "O 0.96 -4.01 -0.86", "Ga -0.42 -0.97 -4.11", "O 1.49 2.08 -3.46", "Ga -1.90 3.59 -1.39", "Ga 1.33 3.62 -2.02", "Ga 1.41 -4.02 0.92", "O -1.98 -2.51 2.98", "O 3.21 -2.48 -1.67", "O 1.84 0.53 3.96", "O -3.71 2.06 1.21", "Ga -0.08 -2.51 3.68", "O 2.41 3.57 1.21"]}, "notes_on_the_results": {"doubts": ["If the spin changes on the way, to 0 unpaired electrons, the barrier in r²SCAN could be as low as 1.16 eV, or lower if opposite spins part. The crossing between the spins wasn't calculated.", "If the spin changes on the way, to 0 unpaired electrons, the barrier in HSE06 could be as low as 1.17 eV, or lower if opposite spins part. The crossing between the spins wasn't calculated.", "In r²SCAN, in the smaller cell, this record's own spin lies at only 1.11 eV at the highest saddle of the path with 0 unpaired electrons. So the search may have missed a lower path that needs no change of spin, though that path wasn't followed in this spin, and could be higher elsewhere."]}, "warnings_in_any_run_including_those_set_aside": {"cutoff_below_recommended": "The cutoff of 420 eV is below the recommended 500 eV.", "changed_spin": "The magnetic moment of an atom or the cell changed by 0.2 Bohr magnetons between two SCF runs.", "neb_end_point": "The last end point is at least 0.325 eV higher than another geometry on the same side of the energy maximum, so the barrier from this end point is underestimated.", "lost_moment": "An atom or the cell lost its initial magnetic moment.", "neb_electronic_states": "The barrier may be based on energies from two different electronic states.", "barrier_in_doubt": "The path is highest at an end point, so it has no barrier, to the accuracy of force_tolerance."}, "run_times": ["a first look at one charge, with several r²SCAN relaxations side by side, in our DFT code (91 atoms): 265 s on 16 vCPUs (AMD EPYC).", "a stretch of the search, which is many r²SCAN relaxations and elastic bands, in our DFT code, 10 runs (91 to 241 atoms): 1,108 to 6,719 s each on 16 vCPUs (AMD EPYC).", "r²SCAN single point, in our DFT code, 6 runs (91 atoms): 10 to 24 s each on 16 vCPUs (AMD EPYC).", "a stretch of the search, which is many r²SCAN relaxations and elastic bands, in our DFT code, 2 runs (241 atoms): 2,141 to 6,032 s each on 32 vCPUs (AMD EPYC).", "r²SCAN single point, at the higher cutoff and on the finer mesh, in our DFT code, 6 runs (241 atoms): 228 to 626 s each on 16 vCPUs (AMD EPYC).", "relaxations in r²SCAN and then in HSE06, in our DFT code, 4 runs (91 atoms): 98 to 223 s each on 16 vCPUs (AMD EPYC).", "elastic bands in r²SCAN and then in HSE06, with their ends' relaxations, in our DFT code, 2 runs (91 atoms): 706 to 863 s each on 16 vCPUs (AMD EPYC).", "HSE06 single point, in our DFT code, 2 runs (91 atoms): 75 to 165 s each on 16 vCPUs (AMD EPYC).", "r²SCAN single points that test a closed shell against spin-polarised states, in our DFT code (241 atoms): 515 s on 16 vCPUs (AMD EPYC).", "r²SCAN and HSE06 single points that test a closed shell against spin-polarised states, in our DFT code, 2 runs (91 atoms): 524 to 577 s each on 16 vCPUs (AMD EPYC)."]}